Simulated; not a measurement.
{"formula": "EuMn2GeN", "space_group": "Cmcm", "property": "relaxed structure and formation energy", "method": {"name": "r²SCAN", "program": "dft", "known_error": "On magnetic metals in our tests, it missed measured formation enthalpies by 0.08 eV per atom and volumes by 2% on average. Its competing phases and elements may have used any of our builds. Put on one zero, their energies agreed within 0.13 meV per atom in nine of ten, but about one magnetic run in fifty ended in another state."}, "notes": ["A learned potential took the relaxation's first steps, and DFT finished it. No distortion of lower symmetry was looked for, except any that an order of spins or orbitals brings, so the crystal may be unstable against one.", "The hull is built from a list of measured and predicted phases of these elements, in the same method. Most of those were relaxed by a learned potential and then loosely by DFT, which in a few left the potential's cell as it was.", "In our tests the cohesive energies of 22 transition metals missed by 0.4 eV per atom on average, and a compound carries its elements' errors in proportion.", "The states at the Fermi level are averaged over about 0.1 eV.", "Our list of phases has no other structure of this formula, so none was compared.", "r²SCAN puts Eu's filled 4f levels too high, which narrows the gap of a compound of divalent Eu or closes it, and its volume can be 5% too small. It also binds trivalent Eu too weakly, by about 0.6 eV for each Eu atom beyond its usual error, in our test against measurement.", "r²SCAN can give a metal moments that are too large, or that the real one lacks, and can choose the wrong order.", "r²SCAN's large moments on Mn made several metals' volumes over 5% too large in our tests."], "values": {"formation_energy_eV_per_atom": -0.746, "energy_above_hull_meV_per_atom": 0, "cohesive_energy_eV_per_atom": 4.21, "band_gap_eV": 0.0, "states_at_fermi_level_per_eV_per_atom": 0.57, "unenhanced_sommerfeld_coefficient_mJ_per_K2_per_mol_of_atoms": 1.33, "density_g_per_cm3": 7.26, "volume_Å3_per_atom": 15.94, "magnetic_order": "ferrimagnetic", "kind_of_order_is_decided_in_this_method": true, "net_moment_μB_per_formula_unit": 6.45, "dimensions_of_bonding": 3, "is_polar": false, "nearest_neighbours_Å": {"Mn–N": 1.88, "Mn–Ge": 2.53, "Eu–N": 2.68}, "neighbours": {"Eu": "4 N at 2.68 Å, 3 Ge (1 at 3.14 and 2 at 3.19 Å), 8 Mn (4 at 3.23 and 4 at 3.32 Å) and 4 Eu (2 at 3.74 and 2 at 3.84 Å) [2 more Mn at 3.72 Å]", "Mn": "1 N at 1.88 Å, 3 Ge (2 at 2.53 and 1 at 2.54 Å), 3 Mn (2 at 2.86 and 1 at 2.97 Å) and 4 Eu (2 at 3.23 and 2 at 3.32 Å)", "Ge": "6 Mn (4 at 2.53 and 2 at 2.54 Å) and 3 Eu (1 at 3.14 and 2 at 3.19 Å)", "N": "2 Mn at 1.88 Å (180° apart) and 4 Eu at 2.68 Å [NMn₂Eu₄ octahedron]"}, "shortest_distances_of_other_pairs_Å": {"Ge–Ge": 3.74}, "lowest_mixture_of_other_formulas": [{"formula": "Eu2Mn2Ge2N", "space_group": "C2/m", "share_of_atoms": 0.7, "formation_energy_eV_per_atom": -0.775, "structure_is_by_analogy": true}, {"formula": "Mn3N2", "space_group": "I4/mmm", "share_of_atoms": 0.2, "formation_energy_eV_per_atom": -0.585, "structure_is_from": "the Materials Project"}, {"formula": "Mn4N", "space_group": "Pm-3m", "share_of_atoms": 0.1, "formation_energy_eV_per_atom": -0.31, "structure_is_from": "the Materials Project"}], "energy_above_that_mixture_meV_per_atom": -55}, "structure": {"cell": {"a": 3.741, "b": 11.432, "c": 7.456}, "sites": [["Eu", "4c", 0, 0.46, 0.25], ["Mn", "8f", 0, 0.1612, 0.0509], ["Ge", "4c", 0, 0.7342, 0.25], ["N", "4a", 0, 0, 0]], "relaxed_in": "r²SCAN", "before_relaxation": {"source": "a guess, made by putting other elements into another crystal's structure, and relaxing or resizing it with learned potentials", "space_group": "Cmcm", "cell": {"a": 3.842, "b": 11.528, "c": 7.352}, "sites": [["Eu", "4c", 0, 0.4609, 0.25], ["Mn", "8f", 0, 0.1609, 0.0555], ["Ge", "4c", 0, 0.7332, 0.25], ["N", "4a", 0, 0, 0]]}}, "notes_on_the_results": {"notes": ["Through its 4 N, Eu shares edges with 4 Eu, and corners with 4 Eu (Eu–N–Eu 180°). That count leaves out Mn and Ge.", "The formation energy is relative to distorted bcc Eu (antiferromagnetic in r²SCAN), antiferromagnetic δ-Mn (lower in r²SCAN than its usual form), diamond Ge and N₂ molecules.", "The relaxed crystal is itself among the listed phases, one built by analogy with a form of LaMn₂GeN.", "In its magnetic order, a distortion shifts atoms by up to 0.03 Å, which is averaged out in the structure that is given. Before that averaging, half of Mn has 1 N at 1.85 Å and half has 1 N at 1.91 Å."]}, "run_times": {"relaxation_and_ground_state": ["The learned potential PET-OMat, first guess at the structure, which DFT may not use (10 atoms): 12 s on 4 vCPUs (AMD EPYC).", "r²SCAN single point, 10 runs (10 atoms, spin-polarised): from 11 s (72 k-points) to 61 s (240 k-points, light settings) on 4 vCPUs (Intel Xeon), summing to 6.6 min.", "r²SCAN single point, 22 runs (spin-polarised): from 10 s (20 atoms, 120 k-points, light settings) to 62 s (20 atoms, 150 k-points, light settings) on 16 vCPUs, summing to 8.0 min.", "r²SCAN relaxation, 7 runs (10 atoms, spin-polarised): from 21 s (240 k-points, 3 steps) to 53 s (240 k-points, 7 steps) on 16 vCPUs (Intel Xeon), summing to 4.4 min.", "r²SCAN single point with band energies (10 atoms, 540 k-points, bands at 244 k-points, spin-polarised): 86 s on 16 vCPUs (Intel Xeon).", "Together these used 4.1 vCPU-hours."]}}